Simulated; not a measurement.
{"material": "amorphous Hf₅₈Al₁₇Sc₁₅Mg₁₀ oxide", "family": "amorphous high-κ oxides", "design": {"base": "Hf", "second": "Mg", "second_percent": 10, "third": "Al", "third_percent": 17, "fourth": "Sc", "fourth_percent": 15, "nitrogen": 0}, "nominal_atomic_percent": {"Al": 6.2, "Hf": 21.17, "Mg": 3.65, "O": 63.5, "Sc": 5.47}, "method": "One cell of this glass, which learned potentials quenched from the melt and DFT then relaxed. One cell's values scatter about the glass's. Springs kept the hot anions from pairing. So fast a quench leaves more disorder than a real glass has, and the composition may really crystallise or unmix. VASP then calculated the cells in r²SCAN+rVV10 at one k-point, without spin. A cell counts as relaxed if no force is over 0.15 eV/Å. A learned potential proposes how the ions follow a strain or a field, and directions in which it slides are pinned. That can leave one cell's modulus a fifth too high. The moduli are Voigt's averages, an upper bound. Neighbours are counted within 1.32 times the cation's usual distance to its three nearest anions, and their means are over the cations. The mean bond length averages each kind of bond's median. The formation energy is from the elements' crystals and molecules, whose runs had their own cutoff and k-meshes, with no correction. The electrons' responses are plain r²SCAN's. The spectrum is of independent electrons on a finer mesh, with the empty bands raised by HSE06's shift. Tauc's line is fitted where α is 30,000 to 200,000 per cm, and no gap is given where it ends well below the cells' lowest transitions. The index is at 633 nm, from ε∞ in a finite field, with that spectrum's dispersion.", "check_against_measurements": {"summary": "Against measurements on dense films and bulk glasses of oxides and oxynitrides, this method's mean error, and its root-mean-square error in a change, were: density 1% low and 5% (45 cases); Young's modulus 18% low and 21% (29 cases); index 1% high and 3% (34 cases); dielectric constant κ 3% low and 37% (76 cases); Tauc gap 13% low and 23% (31 cases, and 1 with no value). Over amorphous materials of all sorts, they were 1% high and 2% for 50 bond lengths, and 1% high and 13% for 53 coordination numbers. No formation energy or thermal conductivity was compared.", "properties": {"density": {"bar": "met", "least_change_taken_as_resolved": "12%"}, "Young's modulus": {"bar": "missed, with an error in a change of 21% (23% among films), against a bar of 11% and 64% for predicting no change", "least_change_taken_as_resolved": "26%"}, "refractive index": {"bar": "missed, with an error in a change of 4.1% among films, against a bar of 3.5% and 19% for predicting no change", "least_change_taken_as_resolved": "7%"}, "dielectric constant κ": {"bar": "missed, with an error in a change of 37% (45% among films), against a bar of 15% and 90% for predicting no change", "least_change_taken_as_resolved": "57%"}, "Tauc gap": {"bar": "missed, with an error in a change of 23%, against a bar of 9% and 39% for predicting no change", "least_change_taken_as_resolved": "26%"}, "mean bond length": {"bar": "missed, with an error in a change of 2.7% among films, against a bar of 2% and 22% for predicting no change", "least_change_taken_as_resolved": "4%"}, "mean coordination number": {"bar": "missed, with an error in a change of 13% (15% among films), against a bar of 10% and 69% for predicting no change", "least_change_taken_as_resolved": "17%"}}}, "atoms_in_the_cell": {"Al": 6, "Hf": 22, "Mg": 4, "O": 66, "Sc": 6}, "density_g_per_cm3": 7.287, "youngs_modulus_gpa": 154.704, "mean_coordination": 5.789, "mean_bond_length_angstrom": 2.058, "formation_energy_ev_per_atom": -3.608, "static_dielectric_constant": 17.428, "refractive_index": 1.999, "tauc_gap_ev": 5.744, "bulk_modulus_gpa": 136.89, "shear_modulus_gpa": 58.973, "electronic_dielectric_constant": 3.89, "hse06_gap_between_levels_at_gamma_ev": 5.568, "failures": [], "structure_from_the_learned_potential": {"cubic_cell_side_angstrom": 10.816, "positions_angstrom": {"Al": [[1.534, 2.918, 1.716], [2.925, 10.562, 5.987], [5.888, 3.393, 2.092], [9.804, 7.015, 8.088], [4.995, 7.048, 2.791], [2.947, 8.381, 3.658]], "Hf": [[8.837, 1.307, 5.878], [5.094, 1.554, 5.075], [6.657, 8.85, 4.747], [6.699, 6.453, 7.131], [7.569, 5.739, 2.946], [1.559, 5.283, 9.905], [7.431, 0.402, 2.553], [1.736, 8.195, 8.54], [9.668, 6.498, 0.516], [10.122, 8.829, 2.902], [6.776, 2.644, 7.95], [7.344, 9.569, 8.051], [3.573, 4.814, 7.307], [4.516, 7.814, 9.955], [1.385, 3.162, 4.899], [1.568, 0.269, 3.153], [0.986, 1.228, 8.141], [10.036, 10.296, 10.637], [9.725, 6.138, 5.09], [4.329, 0.228, 1.281], [9.621, 3.011, 10.331], [6.822, 4.926, 10.214]], "Mg": [[1.977, 8.951, 0.783], [10.259, 3.772, 7.247], [3.948, 4.615, 3.878], [6.818, 1.071, 10.557]], "O": [[0.163, 3.908, 9.143], [8.824, 2.442, 7.579], [10.157, 2.868, 5.261], [3.16, 3.942, 5.545], [8.418, 1.557, 3.836], [7.942, 10.217, 6.121], [6.16, 8.428, 6.714], [10.428, 0.458, 6.746], [1.235, 2.812, 6.959], [2.006, 6.155, 7.869], [2.491, 7.283, 10.311], [0.399, 10.213, 1.624], [9.232, 8.524, 0.831], [3.421, 4.794, 9.335], [6.226, 8.999, 9.795], [5.567, 5.314, 2.943], [8.502, 0.606, 0.812], [3.273, 6.584, 3.297], [2.125, 3.59, 0.196], [4.806, 3.178, 7.996], [4.968, 7.5, 1.071], [7.643, 3.85, 2.078], [0.663, 5.727, 0.955], [10.625, 1.282, 9.801], [8.95, 9.952, 9.078], [7.153, 4.668, 8.105], [6.739, 7.626, 2.935], [9.576, 6.617, 2.673], [8.228, 9.527, 3.353], [5.353, 3.976, 0.445], [4.742, 8.35, 4.112], [4.937, 5.86, 6.458], [5.003, 2.924, 3.627], [2.217, 9.295, 4.99], [7.621, 6.818, 5.23], [1.289, 8.009, 2.678], [2.676, 1.137, 4.815], [5.751, 6.388, 9.226], [6.76, 2.114, 5.988], [1.812, 10.286, 7.327], [7.521, 6.341, 0.843], [3.677, 9.769, 10.703], [10.445, 3.154, 1.305], [6.027, 1.639, 1.711], [8.906, 4.938, 10.31], [2.244, 4.045, 2.948], [2.773, 1.409, 8.963], [6.49, 0.609, 8.527], [0.677, 2.114, 3.223], [0.917, 9.452, 9.909], [0.071, 8.166, 7.347], [10.73, 10.422, 4.104], [0.608, 5.153, 4.581], [10.715, 6.814, 9.574], [5.955, 0.058, 4.154], [2.641, 1.42, 1.705], [8.661, 4.669, 4.237], [3.671, 8.745, 8.326], [9.726, 5.634, 6.995], [7.517, 2.823, 9.957], [4.425, 0.304, 6.622], [10.227, 8.022, 4.781], [8.153, 7.543, 8.189], [6.081, 10.013, 1.53], [4.843, 1.208, 10.389], [3.103, 9.798, 2.497]], "Sc": [[1.374, 5.938, 2.824], [9.445, 3.092, 3.206], [0.22, 9.545, 5.926], [3.794, 2.966, 10.036], [4.229, 0.019, 8.813], [6.933, 8.359, 0.905]]}}, "structure_relaxed_by_dft": {"cubic_cell_side_angstrom": 10.789, "positions_angstrom": {"Al": [[1.52, 2.901, 1.7], [2.913, 10.52, 5.981], [5.879, 3.393, 2.083], [9.77, 6.997, 8.077], [4.986, 7.032, 2.788], [2.931, 8.354, 3.651]], "Hf": [[8.811, 1.323, 5.861], [5.056, 1.568, 5.085], [6.635, 8.838, 4.735], [6.675, 6.428, 7.11], [7.555, 5.728, 2.938], [1.561, 5.268, 9.879], [7.403, 0.419, 2.554], [1.727, 8.176, 8.509], [9.648, 6.483, 0.509], [10.082, 8.812, 2.896], [6.756, 2.633, 7.935], [7.332, 9.54, 8.026], [3.537, 4.78, 7.278], [4.501, 7.789, 9.931], [1.391, 3.148, 4.879], [1.56, 0.261, 3.151], [0.985, 1.241, 8.124], [10.02, 10.276, 10.613], [9.696, 6.127, 5.086], [4.318, 0.228, 1.291], [9.579, 3.0, 10.293], [6.806, 4.918, 10.191]], "Mg": [[1.982, 8.927, 0.773], [10.238, 3.766, 7.23], [3.934, 4.598, 3.842], [6.797, 1.059, 10.535]], "O": [[0.167, 3.89, 9.12], [8.807, 2.439, 7.587], [10.142, 2.859, 5.264], [3.184, 3.895, 5.503], [8.403, 1.569, 3.826], [7.951, 10.183, 6.094], [6.144, 8.409, 6.695], [10.409, 0.489, 6.738], [1.268, 2.839, 6.951], [1.991, 6.129, 7.847], [2.484, 7.262, 10.286], [0.398, 10.18, 1.622], [9.212, 8.505, 0.828], [3.433, 4.787, 9.312], [6.214, 8.982, 9.774], [5.556, 5.296, 2.934], [8.486, 0.605, 0.809], [3.265, 6.561, 3.284], [2.128, 3.584, 0.197], [4.783, 3.152, 7.95], [4.958, 7.472, 1.069], [7.635, 3.847, 2.052], [0.662, 5.711, 0.951], [10.598, 1.279, 9.778], [8.951, 9.906, 9.043], [7.132, 4.651, 8.079], [6.724, 7.612, 2.929], [9.556, 6.595, 2.671], [8.197, 9.509, 3.331], [5.337, 3.977, 0.446], [4.723, 8.329, 4.109], [4.908, 5.839, 6.45], [4.988, 2.908, 3.607], [2.191, 9.275, 4.972], [7.602, 6.796, 5.207], [1.278, 7.989, 2.681], [2.662, 1.13, 4.813], [5.751, 6.381, 9.197], [6.75, 2.108, 5.974], [1.793, 10.256, 7.314], [7.508, 6.334, 0.838], [3.676, 9.737, 10.68], [10.428, 3.146, 1.287], [6.012, 1.641, 1.698], [8.888, 4.928, 10.269], [2.231, 4.028, 2.932], [2.77, 1.398, 8.947], [6.486, 0.602, 8.507], [0.668, 2.105, 3.213], [0.923, 9.428, 9.888], [0.059, 8.143, 7.329], [10.684, 10.411, 4.098], [0.607, 5.132, 4.577], [10.693, 6.801, 9.553], [5.92, 0.072, 4.145], [2.624, 1.411, 1.697], [8.643, 4.651, 4.229], [3.664, 8.722, 8.295], [9.696, 5.619, 6.986], [7.485, 2.814, 9.943], [4.412, 0.295, 6.616], [10.188, 8.012, 4.769], [8.121, 7.514, 8.178], [6.064, 9.987, 1.533], [4.832, 1.202, 10.365], [3.097, 9.768, 2.492]], "Sc": [[1.36, 5.916, 2.814], [9.441, 3.094, 3.197], [0.188, 9.536, 5.921], [3.786, 2.956, 10.014], [4.225, 0.014, 8.795], [6.928, 8.349, 0.9]]}}, "run_times": ["melt and quench on the learned potential PET-MAD-S 1.6 (with VASP's single points, to correct its pressure), 6 runs (99 to 104 atoms): 6,159 to 8,494 s each on 4 vCPUs (AMD EPYC).", "r²SCAN+rVV10 relaxation in VASP, 6 runs (99 to 104 atoms): 319 to 864 s each on 16 vCPUs (AMD EPYC, Intel Xeon).", "r²SCAN response to a field in VASP, 4 runs (99 to 104 atoms): 1,810 to 2,814 s each on 16 vCPUs (AMD EPYC).", "r²SCAN+rVV10 force constants in VASP, 4 runs (99 to 104 atoms): 780 to 972 s each on 16 vCPUs (AMD EPYC).", "r²SCAN+rVV10 elastic constants in VASP, with no result: 1,276 s on 16 vCPUs (Intel Xeon).", "HSE06 levels in VASP, 4 runs (99 to 104 atoms): 281 to 339 s each on 16 vCPUs (AMD EPYC, Intel Xeon).", "r²SCAN optical spectrum in VASP, 4 runs (99 to 104 atoms): 673 to 1,054 s each on 16 vCPUs (AMD EPYC, Intel Xeon).", "r²SCAN+rVV10 elastic constants in VASP, 5 runs (99 to 104 atoms): 1,429 to 4,394 s each on 16 vCPUs (AMD EPYC, Intel Xeon)."]}